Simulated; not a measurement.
{"formula": "FeF2", "space_group": "P4_2/mnm", "property": "the elastic constants, and the bulk, shear and Young's moduli", "method": {"name": "small strains, starting from the crystal as relaxed in r²SCAN+U (U = 2.5 eV on Fe)", "program": "our DFT code", "run_in": "r²SCAN+U", "as_run": ["Our DFT code strained the relaxed crystal, in r²SCAN+U."], "in_general": "The cell is strained slightly along each independent direction, its atoms are relaxed, and the elastic constants are read from the stresses, in the ground state's own method and magnetic order. The moduli are Hill's means for a dense polycrystal at 0 K. They say how a perfect crystal gives at first, and nothing of when it yields or breaks. Our DFT code, VASP or ABINIT gives the forces and stresses, and our own scripts fit the constants to them. Outside our DFT code they also relax the atoms, and they correct VASP's stress for its cutoff."}, "notes": ["Our DFT code strained the relaxed crystal, in r²SCAN+U."], "caution": "Some of these results are doubtful; see the notes after them.", "values": {"bulk_modulus_in_GPa": 108, "shear_modulus_in_GPa": 34, "Young's_modulus_in_GPa": 93}, "structure": {"cell": {"a": 4.704, "c": 3.322}, "sites": [["Fe", "2a", 0, 0, 0], ["F", "4f", 0.3007, 0.3007, 0]], "relaxed_in": "r²SCAN+U (U = 2.5 eV on Fe)", "starting_structure": "a measured one from the Crystallography Open Database"}, "notes_on_the_results": {"notes": ["Elastic constants in GPa (atoms relaxed under strains of about 1%, x along a and y in the plane of a and b): C₁₁ = 124, C₁₂ = 97.0, C₁₃ = 91.0, C₃₃ = 176, C₄₄ = 34.3, C₆₆ = 82.0.", "A polycrystal, by Hill's mean: bulk modulus 108 GPa, shear modulus 34.3 GPa, Young's modulus 93.0 GPa, Poisson's ratio 0.36. The crystal is so anisotropic that the mean is only a rough guide, since Reuss's and Voigt's bounds put the shear modulus between 28.7 and 39.8 GPa."]}, "run_times": {"this_calculation": ["Our DFT code, r²SCAN+U relaxation in a fixed cell for the elastic constants, 2 runs (6 atoms, 216 k-points, spin-polarised): 25 s (4 steps) and 42 s (5 steps) on 16 vCPUs.", "Our DFT code, r²SCAN+U relaxation in a fixed cell for the elastic constants, 3 runs (6 atoms, 216 k-points, spin-polarised): from 25 s (3 steps) to 33 s (5 steps) on 4 vCPUs (AMD EPYC), summing to 86 s.", "Together these used 24 vCPU-minutes."]}}